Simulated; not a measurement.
{"formula": "Ca3Ga2Ge3O12", "space_group": "Ia-3d", "property": "spin–orbit splittings at the band edges", "method": {"name": "r²SCAN with spin–orbit coupling", "program": "dft", "known_error": "In our tests on 11 semiconductors with no atom heavier than tellurium, r²SCAN's split-off energies were typically 5% under the measured ones (in Carrier and Wei, arXiv:cond-mat/0403409), while its gaps are usually too narrow, and its spin splittings have had only one test against measurement (Sakano et al., arXiv:1205.3005)."}, "notes": ["The bands, and so the gap, were made self-consistent with spin–orbit coupling, with no atom moved.", "The crystal has an inversion, which with time reversal keeps every level twofold, so no band's spins are split.", "The remaining notes are on the crystal's structure and ground state.", "The gap in r²SCAN is typically 20 to 30% too narrow, by our tests."], "values": {"r²SCAN_gap_without_the_coupling_eV": 3.96, "r²SCAN_gap_with_the_coupling_eV": 3.96, "valence_top_at": "Γ", "conduction_bottom_at": "Γ", "valence_spin_splitting_meV": 0, "valence_spin_splitting_coefficient_α_eV_Å": 0, "conduction_spin_splitting_meV": 0, "conduction_spin_splitting_coefficient_α_eV_Å": 0}, "structure": {"cell": {"a": 12.254}, "sites": [["Ca", "24c", 0.125, 0, 0.25], ["Ga", "16a", 0, 0, 0], ["Ge", "24d", 0.375, 0, 0.25], ["O", "96h", 0.0335, 0.0503, 0.6507]], "relaxed_in": "r²SCAN", "starting_structure": "a measured one from the Crystallography Open Database"}, "ground_state": {"method": "r²SCAN", "program": "dft", "energy_above_hull_meV_per_atom": 0, "magnetic_order": "none"}, "notes_on_the_results": {"notes": ["Without the coupling, the valence edge at Γ is a threefold level. With it, the second pair of levels there lies under 1 meV lower than the first, and the third 2.1 meV lower. The closest fit to one threefold level has a split-off energy of 2.1 meV. That doesn't count as a value, since without the coupling another level lies only 96 meV beyond it, and may be among those pairs.", "Without the coupling, the conduction edge isn't a threefold level that lies clear of the other bands, so it gets no split-off energy."]}, "run_times": {"this_property": ["r²SCAN+SOC single point with band energies (80 atoms, 3×3×3 k-mesh, with a search for the band edges over many further k-points): 79 s on 16 vCPUs (AMD EPYC)."]}}